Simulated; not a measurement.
{"material": "amorphous La₂Si₂O₇ on InAlAs₂", "family": "amorphous insulators on silicon, germanium and other cubic channels", "design": {"channel": "InAlAs2", "host": "Si", "guest": "La", "share": 0.5, "nitrogen": 0}, "what": "one cell of amorphous La₂Si₂O₇", "formula": "La18O63Si18", "method": "Quenched from the melt with the learned potential PET-MAD, which also gave the vibrations, and relaxed with its cell in r²SCAN (our DFT code). The gap with vibrations is from one snapshot, so its difference from the gap at rest is noisy. A gap is at Γ. It passes over one filled level for every 20 anions, and up to as many empty ones that are spread over fewer than ten atoms. The optical permittivity is from r²SCAN in VASP.", "check_against_measurements": {"summary": "This method failed its check, against internal photoemission from one group on 12 channels and photoemission from seven groups on silicon. Between channels, a change in the insulator's conduction edge over the channel's valence edge was 0.68 eV off (root mean square), where 0.5 was allowed and predicting no change gives 0.70. A change of insulator was 0.69 eV off for electrons, against 0.64, and 0.87 for holes, against 0.92. Without silica, both were about twice as far off as predicting no change. Against internal photoemission, the conduction edges of insulators other than silica lay 0.5 eV too low on silicon, on average, and 0.5 eV too high on germanium. Barriers for holes were 0.7 eV too high on average, and Al₂O₃'s and HfO₂'s on silicon 0.9 to 2.3 eV too high. Nine of the alloy channels weren't compared, SiGe among them. The channel's gap, which the barrier for electrons subtracts, is unchecked, as are the density, the permittivity and the bonds.", "properties": {}}, "caveats": ["By our own rule, a cell is partly crystallised if its cations' strongest Bragg peak is over half a perfect crystal's. Glassy ones have 0.15 to 0.4 of it, and some lie between.", "The hybrid's gaps of these glasses can miss those of real films by about 2 eV either way. Silica's is 9.9 eV against a measured 8.9 (Afanas'ev and Stesmans, 2000)."], "quench_ps": 13.8, "partly_crystallised": false, "density_g_cm3": 4.55, "optical_permittivity_zz": 3.179, "gap_ev": {"r2scan": 4.512, "hse06": 5.646, "dielectric_dependent_pbe0": 6.978, "dielectric_dependent_pbe0_with_vibrations": 6.435}, "cations": {"La": {"anions_around": 7.167, "median_bond_angstrom": 2.53}, "Si": {"anions_around": 4.0, "median_bond_angstrom": 1.628}}, "largest_force_left_ev_angstrom": 0.042, "structure_from_learned_potential": {"lattice_angstrom": [[11.354, 0.0, 0.0], [0.0, 11.354, 0.0], [0.0, 0.0, 11.354]], "sites_fractional": [["La", 0.0711, 0.3019, 0.4969], ["La", 0.2618, 0.7314, 0.3368], ["La", 0.7741, 0.0438, 0.1319], ["Si", 0.2145, 0.453, 0.6821], ["Si", 0.2787, 0.3512, 0.0444], ["O", 0.7048, 0.9385, 0.6596], ["O", 0.3941, 0.8937, 0.3452], ["La", 0.5882, 0.5313, 0.3333], ["O", 0.5206, 0.4125, 0.5093], ["O", 0.9699, 0.1498, 0.38], ["O", 0.3563, 0.0733, 0.1936], ["O", 0.1653, 0.4294, 0.9954], ["O", 0.8691, 0.1181, 0.9616], ["La", 0.1433, 0.0889, 0.217], ["O", 0.2544, 0.3432, 0.6063], ["O", 0.2398, 0.1521, 0.7631], ["O", 0.6358, 0.3842, 0.1569], ["O", 0.1051, 0.8464, 0.005], ["Si", 0.049, 0.8367, 0.1374], ["O", 0.1237, 0.6406, 0.8765], ["Si", 0.7502, 0.8042, 0.3104], ["O", 0.2327, 0.294, 0.1651], ["La", 0.022, 0.5265, 0.2151], ["O", 0.766, 0.8878, 0.8826], ["Si", 0.1982, 0.04, 0.6804], ["O", 0.3111, 0.7709, 0.7486], ["Si", 0.3647, 0.5798, 0.1044], ["Si", 0.3425, 0.8393, 0.6248], ["O", 0.7836, 0.3163, 0.835], ["O", 0.4756, 0.7995, 0.5993], ["O", 0.918, 0.8692, 0.7137], ["O", 0.991, 0.7111, 0.1532], ["O", 0.1087, 0.085, 0.5815], ["O", 0.5257, 0.1338, 0.4458], ["O", 0.5699, 0.9989, 0.2387], ["Si", 0.1703, 0.5105, 0.8742], ["Si", 0.9609, 0.7189, 0.4373], ["O", 0.7729, 0.9247, 0.3886], ["O", 0.3616, 0.0284, 0.9148], ["O", 0.6121, 0.1443, 0.0151], ["Si", 0.8231, 0.3416, 0.7009], ["O", 0.8577, 0.4383, 0.0717], ["O", 0.4586, 0.6177, 0.2055], ["O", 0.1443, 0.9391, 0.7647], ["La", 0.4906, 0.6572, 0.7778], ["La", 0.298, 0.8328, 0.9534], ["Si", 0.2679, 0.1336, 0.9044], ["O", 0.1451, 0.1221, 0.9775], ["La", 0.5424, 0.2086, 0.2485], ["O", 0.0023, 0.8456, 0.4826], ["O", 0.9132, 0.6537, 0.5615], ["La", 0.0968, 0.7363, 0.6818], ["O", 0.1043, 0.4203, 0.7794], ["O", 0.9257, 0.2593, 0.6506], ["O", 0.2422, 0.7953, 0.5358], ["O", 0.398, 0.6464, 0.9823], ["O", 0.7479, 0.7069, 0.7197], ["Si", 0.7787, 0.8505, 0.7453], ["Si", 0.8982, 0.2426, 0.2902], ["Si", 0.8024, 0.6029, 0.6349], ["O", 0.4074, 0.3605, 0.3079], ["O", 0.2982, 0.4988, 0.7974], ["O", 0.2359, 0.6078, 0.1554], ["O", 0.6523, 0.5331, 0.9796], ["O", 0.2273, 0.2152, 0.3758], ["La", 0.571, 0.9354, 0.4627], ["Si", 0.6171, 0.4383, 0.607], ["La", 0.9801, 0.9681, 0.9018], ["O", 0.524, 0.1956, 0.7634], ["O", 0.8531, 0.4867, 0.6995], ["O", 0.3296, 0.9866, 0.6328], ["O", 0.9695, 0.958, 0.137], ["O", 0.97, 0.2239, 0.1657], ["O", 0.33, 0.2589, 0.9493], ["O", 0.7218, 0.5899, 0.1906], ["O", 0.7499, 0.8379, 0.172], ["O", 0.1708, 0.5601, 0.6049], ["O", 0.427, 0.8564, 0.1178], ["La", 0.9535, 0.2901, 0.9616], ["La", 0.9065, 0.0131, 0.5326], ["La", 0.4281, 0.2262, 0.5875], ["Si", 0.7232, 0.4831, 0.0957], ["O", 0.1764, 0.4342, 0.342], ["O", 0.6899, 0.5573, 0.5553], ["O", 0.7635, 0.1968, 0.2763], ["O", 0.9235, 0.3722, 0.3452], ["O", 0.3864, 0.4397, 0.0667], ["O", 0.7103, 0.33, 0.6112], ["La", 0.6019, 0.7352, 0.0711], ["La", 0.5736, 0.0196, 0.8551], ["O", 0.1562, 0.8701, 0.2297], ["La", 0.5821, 0.3268, 0.9128], ["O", 0.8498, 0.709, 0.3509], ["Si", 0.2692, 0.3339, 0.3066], ["Si", 0.4327, 0.9556, 0.2204], ["O", 0.5659, 0.4649, 0.7358], ["O", 0.6237, 0.7489, 0.3501], ["O", 0.5298, 0.8157, 0.8854], ["O", 0.0683, 0.6469, 0.3826]]}, "structure_after_r2scan": {"lattice_angstrom": [[11.339, -0.124, 0.318], [-0.124, 11.433, 0.123], [0.318, 0.123, 11.312]], "sites_fractional": [["La", 0.0719, 0.3094, 0.4965], ["La", 0.2635, 0.7231, 0.333], ["La", 0.7866, 0.0402, 0.1582], ["Si", 0.1994, 0.4439, 0.6897], ["Si", 0.2774, 0.354, 0.0375], ["O", 0.7113, 0.9407, 0.666], ["O", 0.4022, 0.8778, 0.3315], ["La", 0.5877, 0.5341, 0.3286], ["O", 0.53, 0.4055, 0.5072], ["O", 0.9674, 0.1517, 0.3863], ["O", 0.3629, 0.0677, 0.1969], ["O", 0.1608, 0.4322, 0.0088], ["O", 0.8604, 0.1019, 0.9671], ["La", 0.151, 0.088, 0.2214], ["O", 0.2558, 0.3444, 0.6118], ["O", 0.2427, 0.1456, 0.7546], ["O", 0.6438, 0.3903, 0.1618], ["O", 0.1128, 0.8461, 0.9978], ["Si", 0.0628, 0.837, 0.1364], ["O", 0.0886, 0.625, 0.8805], ["Si", 0.7499, 0.7983, 0.3112], ["O", 0.2433, 0.2889, 0.1616], ["La", 0.0257, 0.5278, 0.2079], ["O", 0.7558, 0.868, 0.8939], ["Si", 0.1904, 0.0392, 0.673], ["O", 0.2984, 0.7737, 0.7517], ["Si", 0.3771, 0.583, 0.0936], ["Si", 0.3296, 0.8366, 0.6215], ["O", 0.7832, 0.3153, 0.8445], ["O", 0.4629, 0.798, 0.5879], ["O", 0.913, 0.858, 0.7204], ["O", 0.9995, 0.7136, 0.1577], ["O", 0.1038, 0.0917, 0.5797], ["O", 0.5178, 0.1313, 0.4567], ["O", 0.5782, 0.0068, 0.2469], ["Si", 0.1521, 0.5053, 0.8815], ["Si", 0.9607, 0.7215, 0.4333], ["O", 0.773, 0.9226, 0.3817], ["O", 0.3515, 0.0339, 0.9201], ["O", 0.6007, 0.1654, 0.0328], ["Si", 0.8224, 0.3504, 0.7089], ["O", 0.8716, 0.4383, 0.0736], ["O", 0.4637, 0.6169, 0.1969], ["O", 0.1284, 0.9387, 0.7569], ["La", 0.4878, 0.6667, 0.7584], ["La", 0.3137, 0.8328, 0.9612], ["Si", 0.2601, 0.1364, 0.8984], ["O", 0.1332, 0.1264, 0.9716], ["La", 0.546, 0.2139, 0.2526], ["O", 0.0032, 0.8501, 0.468], ["O", 0.9081, 0.663, 0.5636], ["La", 0.0863, 0.724, 0.6899], ["O", 0.0976, 0.3987, 0.8007], ["O", 0.9292, 0.2765, 0.6549], ["O", 0.2347, 0.781, 0.5371], ["O", 0.4253, 0.6493, 0.9718], ["O", 0.7321, 0.706, 0.7224], ["Si", 0.7708, 0.8458, 0.7517], ["Si", 0.8999, 0.2429, 0.2965], ["Si", 0.7955, 0.6064, 0.6384], ["O", 0.412, 0.3673, 0.3011], ["O", 0.2785, 0.5088, 0.7947], ["O", 0.247, 0.6245, 0.1347], ["O", 0.6737, 0.5308, 0.9754], ["O", 0.2251, 0.2219, 0.3731], ["La", 0.5673, 0.938, 0.4592], ["Si", 0.6164, 0.4379, 0.6083], ["La", 0.9748, 0.9545, 0.9072], ["O", 0.5272, 0.1918, 0.7766], ["O", 0.8455, 0.4959, 0.7086], ["O", 0.3178, 0.9819, 0.6184], ["O", 0.9825, 0.9547, 0.1476], ["O", 0.9679, 0.2153, 0.168], ["O", 0.3189, 0.2663, 0.9345], ["O", 0.7322, 0.5958, 0.1822], ["O", 0.7497, 0.8353, 0.1715], ["O", 0.1341, 0.5368, 0.6124], ["O", 0.4675, 0.877, 0.0962], ["La", 0.9513, 0.2777, 0.9629], ["La", 0.9065, 0.0058, 0.5348], ["La", 0.4306, 0.225, 0.6051], ["Si", 0.7373, 0.4854, 0.0943], ["O", 0.1857, 0.4431, 0.3275], ["O", 0.6895, 0.5592, 0.5577], ["O", 0.7631, 0.1996, 0.2904], ["O", 0.93, 0.3725, 0.3431], ["O", 0.3873, 0.4429, 0.0534], ["O", 0.7113, 0.3353, 0.6228], ["La", 0.6279, 0.7341, 0.0416], ["La", 0.5749, 0.0306, 0.8821], ["O", 0.1768, 0.868, 0.2151], ["La", 0.5799, 0.3371, 0.9205], ["O", 0.8506, 0.7088, 0.3512], ["Si", 0.2739, 0.3383, 0.2995], ["Si", 0.4468, 0.9559, 0.2138], ["O", 0.5511, 0.4647, 0.7345], ["O", 0.6242, 0.742, 0.3607], ["O", 0.5238, 0.827, 0.8589], ["O", 0.0671, 0.6452, 0.3819]]}, "run_times": ["r²SCAN and HSE06 on the channel's crystal in our DFT code (8 atoms): 322 s on 16 vCPUs (Intel Xeon).", "melt, quench and vibrations of the glass with PET-MAD, 6 runs (99 atoms): 2,179 to 2,580 s each on 4 vCPUs (AMD EPYC).", "r²SCAN relaxation of the glass in our DFT code, 6 runs (99 atoms): 121 to 336 s each on 16 vCPUs (AMD EPYC, Intel Xeon).", "levels of the glass in our DFT code, once with HSE06 and twice with dielectric-dependent PBE0, 6 runs (99 atoms): 197 to 767 s each on 16 vCPUs (AMD EPYC, Intel Xeon).", "melt and quench of the insulator on the channel with PET-MAD, 10 runs (243 atoms): 858 to 1,588 s each on 16 vCPUs (AMD EPYC, Intel Xeon).", "r²SCAN relaxation of the stack in our DFT code, 10 runs (243 atoms): 388 to 1,106 s each on 16 vCPUs (AMD EPYC, Intel Xeon)."]}